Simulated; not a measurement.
{"formula": "Sc3Mg2Pt3", "space_group": "P6_3/mcm", "property": "relaxed structure and formation energy", "method": {"name": "r²SCAN", "program": "our DFT code", "known_error": "On alloys and other crystals with few anions or none in our tests, it missed measured formation enthalpies by 0.05 eV per atom and volumes by 1.5% on average. Its competing phases and elements may have used any of our builds. Put on one zero, their energies agreed within 0.13 meV per atom in nine of ten, but about one magnetic run in fifty ended in another state."}, "notes": ["A learned potential took the relaxation's first steps, and DFT finished it. No distortion of lower symmetry was looked for, except any that an order of spins or orbitals brings, so the crystal may be unstable against one.", "The values with spin–orbit coupling rest on a further run, with no atom moved. All the others leave it out. In our tests on six compounds, our DFT code and VASP differed by 0.01 eV per atom on average in the coupling's effect on the formation energy.", "The hull is built from a list of measured and predicted phases of these elements, in the same method. Most of those were relaxed by a learned potential and then loosely by DFT, which in a few left the potential's cell as it was.", "In our tests the cohesive energies of 22 transition metals missed by 0.4 eV per atom on average, and a compound carries its elements' errors in proportion.", "The states at the Fermi level are averaged over about 0.1 eV.", "The formation energy is relative to hcp Sc (ferromagnetic in r²SCAN, unlike the real metal; the moments lower that metal by about 40 meV per Sc atom), hcp Mg and fcc Pt.", "Our list of phases has no other structure of this formula, so none was compared."], "structure": {"cell": {"a": 7.992, "c": 5.47}, "sites": [["Sc", "6g", 0.2694, 0, 0.25], ["Mg", "4d", "1/3", "2/3", 0], ["Pt", "6g", 0.6173, 0, 0.25]], "relaxed_in": "r²SCAN", "before_relaxation": {"source": "a calculated one from the Alexandria database", "space_group": "P6_3/mcm", "cell": {"a": 8.024, "c": 5.486}, "sites": [["Sc", "6g", 0.2667, 0, 0.25], ["Mg", "4d", "1/3", "2/3", 0], ["Pt", "6g", 0.6161, 0, 0.25]]}}, "values": {"formation_energy_eV_per_atom": -1.045, "energy_above_hull_meV_per_atom": 0, "cohesive_energy_eV_per_atom": 5.11, "band_gap_eV": 0.0, "states_at_fermi_level_per_eV_per_atom": 0.68, "unenhanced_sommerfeld_coefficient_mJ_per_K2_per_mol_of_atoms": 1.6, "density_g_per_cm3": 8.44, "volume_Å3_per_atom": 18.91, "magnetic_order": "none", "formation_energy_with_spin_orbit_eV_per_atom": -1.03, "band_gap_with_spin_orbit_eV": 0.0, "states_at_fermi_level_with_spin_orbit_per_eV_per_atom": 0.62, "dimensions_of_bonding": 3, "is_polar": false, "nearest_neighbours_Å": {"Sc–Pt": 2.72, "Mg–Mg": 2.73}, "neighbours": {"Sc": "5 Pt (2 at 2.72, 1 at 2.78 and 2 at 2.88 Å), 4 Mg at 3.25 Å and 4 Sc at 3.48 Å", "Mg": "2 Mg at 2.73 Å, 6 Pt at 2.84 Å and 6 Sc at 3.25 Å", "Pt": "5 Sc (2 at 2.72, 1 at 2.78 and 2 at 2.88 Å) and 4 Mg at 2.84 Å"}, "shortest_distances_of_other_pairs_Å": {"Pt–Pt": 3.32}, "lowest_mixture_of_other_formulas": [{"formula": "ScMgPt", "space_group": "Pnma", "share_of_atoms": 0.75, "formation_energy_eV_per_atom": -0.952, "structure_is_from": "our own calculations"}, {"formula": "ScPt", "space_group": "Cmcm", "share_of_atoms": 0.25, "formation_energy_eV_per_atom": -1.32, "structure_is_from": "OQMD"}], "energy_above_that_mixture_meV_per_atom": -1}, "notes_on_the_results": {"notes": ["The ScPt in the mixture lies 15 meV per atom below a measured form, which is in space group Pm-3m (COD 1523662).", "The relaxed crystal is itself among the listed phases, one from Alexandria.", "No lower state came from starting with parallel or opposed spins."]}, "run_times": {"relaxation_and_ground_state": ["The learned potential PET-MAD, first guess at the structure, which DFT may not use (16 atoms): 22 s on 4 vCPUs (Intel Xeon).", "Our DFT code, r²SCAN single point, 9 runs (16 atoms): from 13 s (200 k-points, light settings) to 46 s (175 k-points, spin-polarised, light settings) on 4 vCPUs (AMD EPYC), summing to 3.8 min.", "Our DFT code, r²SCAN single point, 4 runs (spin-polarised, light settings): from 18 s (16 atoms, 175 k-points) to 42 s (32 atoms, 126 k-points) on 16 vCPUs (AMD EPYC), summing to 1.9 min.", "Our DFT code, r²SCAN relaxation (16 atoms, 175 k-points, 5 steps): 12 s on 16 vCPUs (AMD EPYC).", "Our DFT code, r²SCAN single point with band energies (16 atoms, 175 k-points, bands at 96 k-points): 14 s on 16 vCPUs (AMD EPYC).", "Our DFT code, r²SCAN single point with density of states (16 atoms, 96 k-points, 768-point k-mesh for the density of states): 15 s on 16 vCPUs (AMD EPYC).", "Our DFT code, r²SCAN+SOC single point with density of states (16 atoms, 96 k-points, 768-point k-mesh for the density of states): 29 s on 16 vCPUs (AMD EPYC).", "Together these used 65 vCPU-minutes."]}}